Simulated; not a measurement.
{"formula": "Sn2Se3", "space_group": "Cc", "property": "Mössbauer parameters", "of": {"nucleus": "119Sn"}, "method": {"name": "r²SCAN+rVV10", "program": "dft", "known_error": "In our tests its isomer shifts missed 27 measured ones by 0.12 mm/s on average, and its splittings were typically a quarter off, and too large for tin(II)."}, "notes": ["The parameters are for atoms at rest. Velocities are for the γ ray of 23.87 keV. The splitting has the sign of eQVzz, for the excited level's tabulated quadrupole moment Q of −132 mb (Stone, IAEA, INDC(NDS)-0833, 2021). A site's number counts its element's sites in the structure's order.", "The isomer shift is against CaSnO₃ or SnO₂, from the density at the nucleus by a straight line that is fitted to the measured shifts of 27 sites. How well it ranks similar crystals hasn't been tested.", "Spin–orbit coupling is left out, which can move the gradients at and beside Sn. In our tests it moved some heavy elements' by next to nothing, and Bi's in Bi₂Se₃ by over half.", "Where the asymmetry is near 1, the signs and Vzz's axis say little."], "caution": "The crystal's structure or ground state is in some doubt; see the notes after the results.", "values": {"sites": {"Sn1": {"isomer_shift_mm_per_s": 1.65, "quadrupole_splitting_mm_per_s": -0.69, "Vzz_1e21_V_per_m2": 7.58, "asymmetry": 0.81, "Vzz_axis": "at 87° to its shortest bond (to Se)"}, "Sn2": {"isomer_shift_mm_per_s": 3.42, "quadrupole_splitting_mm_per_s": 1.39, "Vzz_1e21_V_per_m2": -15.5, "asymmetry": 0.72, "Vzz_axis": "at 16° to its shortest bond (to Se)"}}, "mean_isomer_shift_mm_per_s": 2.54}, "structure": {"cell": {"a": 7.403, "b": 11.438, "c": 7.873, "beta": 109.79}, "sites": [["Sn", "4a", 0, 0.0203, 0], ["Sn", "4a", 0.0562, 0.3924, 0.0997], ["Se", "4a", 0.2369, -0.026, 0.3203], ["Se", "4a", 0.2689, 0.3539, 0.8898], ["Se", "4a", 0.3139, 0.2902, 0.4459]], "relaxed_in": "r²SCAN+rVV10", "starting_structure": "a calculated one from the Alexandria database"}, "ground_state": {"method": "r²SCAN+rVV10", "program": "dft", "energy_above_hull_meV_per_atom": 125, "magnetic_order": "none"}, "notes_on_the_results": {"notes": ["By Löwdin's projections, Sn1's valence shell holds 1.28 s and 2.06 p electrons, of which the p orbital along the axis of Vzz holds 0.67 electrons, and the two across it 0.69 each on average; Sn2's valence shell holds 1.83 s and 1.80 p electrons, of which the p orbital along the axis of Vzz holds 0.69 electrons, and the two across it 0.55 each on average. These counts move charge from anions to cations, so they compare only between sites with like neighbours, and to about 0.03 electron. In our tests an imbalance of under 0.2 electron followed the gradient poorly. In a few test crystals an s electron was worth about +3.6 mm/s of shift, and a p electron −0.4.", "The remaining notes are on the crystal's structure and ground state.", "The crystal's relaxation moved far from the starting structure.", "The crystal's strongest bonds, judged by their lengths, formed chains before its relaxation, and now form a three-dimensional network.", "Another structure of this formula, one built by analogy with a form of Sn₂S₃, in space group Pnma, lies 119 meV per atom below the crystal.", "At its size, the gap in r²SCAN+rVV10 is typically 20 to 40% too narrow, by our tests, and can be under half the real one."]}, "run_times": {"this_property": ["r²SCAN+rVV10 single point with electric field gradients (10 atoms, 135 k-points): 16 s on 16 vCPUs (AMD EPYC).", "r²SCAN+rVV10 single point (10 atoms, 135 k-points): 21 s on 16 vCPUs (AMD EPYC).", "Together these used 9.9 vCPU-minutes."]}}